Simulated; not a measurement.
{"formula": "Na2SO3", "space_group": "P-3", "property": "lattice thermal conductivity", "of": {"temperature_K": 300}, "method": {"name": "the phonons' Boltzmann equation with three-phonon, four-phonon and isotope scattering, and wave-like tunnelling between branches, on forces from r²SCAN", "program": "The DFT code, and phono3py 4.13, with our own scripts for the force constants, the four-phonon rates and the isotopes' scattering", "known_error": "In our test of r²SCAN near 300 K on 7 crystals with such strongly damped phonons, it was typically a factor of 1.4 from the measured value, and mostly too low. Our first tests had four-phonon rates from the quartic constants alone. With this record's method, on r²SCAN's or r²SCAN+rVV10's forces from the DFT code, 68 crystals' conductivities near 300 K lay a median of 12% above their measured values, and missed them by a factor of 1.3 on average. Most of those have no molecular ion."}, "notes": ["The crystal is taken as perfectly ordered, and any mixing of its elements on one kind of site, as in a solid solution, would usually lower the conductivity, and greatly if their masses differ widely.", "The conductivity is a mean over directions, for the perfect lattice as it is at 0 K, whether or not that survives to this temperature.", "The force constants were fitted to the forces in 118 randomly displaced supercells, with Born charges found by perturbation theory with r²SCAN.", "The strongest bonds set the cubic forces' share, which says little of a loosely held atom.", "The carriers' medians are weighted by the heat that each mode carries, and that of the free path needn't be the product of the other two. These medians follow whichever modes still carry the heat, so more scattering can raise them.", "Branches are counted from the lowest at each wavevector.", "The phonons' mesh has 729 wavevectors, and a listed mode's share of the heat is that of all its equivalent wavevectors together. The modes nearest Γ also stand for the longer waves that the mesh misses, so their shares, and those of the lowest frequencies, depend on the mesh. The four-phonon rates are sampled at random, so the lifetime and share of a mode that is scattered mostly that way can be far off.", "Tunnelling between branches is in the conductivity, and is left out of the shares of the heat and of the medians.", "An element's sites are numbered in the order in which the structure lists them.", "Wavevectors q are in the reciprocal axes of the conventional cell.", "The remaining notes are on the crystal's structure and ground state.", "The gap in r²SCAN is typically 20 to 30% too narrow, by our tests."], "caution": "Some of these results are doubtful; see the notes after them.", "structure": {"cell": {"a": 5.45, "c": 6.051}, "sites": [["Na", "1a", 0, 0, 0], ["Na", "1b", 0, 0, 0.5], ["Na", "2d", "1/3", "2/3", 0.1598], ["S", "2d", "1/3", "2/3", 0.664], ["O", "6g", 0.1213, 0.3809, 0.7669]], "relaxed_in": "r²SCAN", "starting_structure": "a calculated one from the Materials Project"}, "values": {"conductivity_W_per_m_K": 1.4, "conductivity_by_axis_W_per_m_K": {"a": 1.5, "b": 1.5, "c": 1.1}, "isotopically_pure_conductivity_W_per_m_K": 1.4, "conductivity_in_100_nm_grains_W_per_m_K": 1.3, "conductivity_by_axis_within_one_100_nm_grain_W_per_m_K": {"a": 1.4, "b": 1.4, "c": 1.0}, "frequency_below_which_heat_is_carried_in_100_nm_grains_cm-1": {"50%": 66, "90%": 176}, "percent_of_heat_by_the_lowest_three_branches_in_100_nm_grains": 69, "lattice_thermal_diffusivity_mm2_per_s": 0.56, "isochoric_heat_capacity_MJ_per_m3_K": 2.44, "heat_carriers": {"median_free_path_nm": 4.2, "median_speed_km_per_s": 2.5, "median_lifetime_ps": 1.6, "percent_of_heat_capacity_that_carries_half_the_heat": 1.4}, "frequency_below_which_heat_is_carried_cm-1": {"50%": 62, "90%": 170}, "percent_of_heat_by_frequency_cm-1": {"0 to 25": 3, "25 to 50": 33, "50 to 75": 24, "75 to 100": 14, "100 to 125": 7, "125 to 150": 5, "150 to 175": 5, "175 to 200": 2, "200 to 225": 1, "225 to 250": 1, "over 250": 5}, "percent_of_heat_by_branch": {"1": 21, "2": 26, "3": 25, "4": 3, "5": 3, "6": 2, "7 to 36": 20}, "modes_that_carry_the_most_heat": [{"branch": 3, "at": "q = (1/9, 0, 0)", "equivalent_wavevectors": 6, "frequency_cm-1": 48, "speed_km_per_s": 5.9, "lifetime_ps": 5.2, "percent_of_heat": 8.2}, {"branch": 2, "at": "q = (1/9, 0, 0)", "equivalent_wavevectors": 6, "frequency_cm-1": 27, "speed_km_per_s": 3.2, "lifetime_ps": 8.1, "percent_of_heat": 3.9}, {"branch": 3, "at": "q = (1/9, 0, 1/9)", "equivalent_wavevectors": 6, "frequency_cm-1": 53, "speed_km_per_s": 5.4, "lifetime_ps": 2.8, "percent_of_heat": 2.9}, {"branch": 3, "at": "q = (0, 1/9, 1/9)", "equivalent_wavevectors": 6, "frequency_cm-1": 50, "speed_km_per_s": 5.2, "lifetime_ps": 2.8, "percent_of_heat": 2.8}, {"branch": 1, "at": "q = (1/9, 0, 0)", "equivalent_wavevectors": 6, "frequency_cm-1": 19, "speed_km_per_s": 2.5, "lifetime_ps": 7.1, "percent_of_heat": 2.0}, {"branch": 2, "at": "q = (1/9, 0, 1/9)", "equivalent_wavevectors": 6, "frequency_cm-1": 30, "speed_km_per_s": 3.2, "lifetime_ps": 4.5, "percent_of_heat": 1.7}, {"branch": 2, "at": "q = (0, 1/9, 1/9)", "equivalent_wavevectors": 6, "frequency_cm-1": 32, "speed_km_per_s": 3.2, "lifetime_ps": 4.4, "percent_of_heat": 1.7}, {"branch": 3, "at": "q = (1/9, 1/9, 0)", "equivalent_wavevectors": 6, "frequency_cm-1": 79, "speed_km_per_s": 4.9, "lifetime_ps": 2.2, "percent_of_heat": 1.7}], "heat_capacity_weighted_anharmonic_linewidth_percent_of_frequency": 5.8, "that_linewidth_without_four_phonon_scattering_percent": 3.2, "cubic_forces_at_classical_thermal_displacements_percent_of_harmonic": 17, "four_phonon_percent_of_heat_carrying_phonons_scattering": 26, "tunnelling_percent_of_conductivity": 31}, "ground_state": {"method": "r²SCAN", "program": "dft", "energy_above_hull_meV_per_atom": 69, "magnetic_order": "none"}, "notes_on_the_results": {"notes": ["The isotopes' scattering is by Tamura's formula, with each atom's density of modes from our own sum over 27,777 wavevectors, in place of phono3py's widths.", "The four-phonon rates are our own sum of the golden rule. Beside the quartic constants, their amplitude has the cubic ones in second order, which cancel much of the quartic term where stiff bonds swing. Here four-phonon scattering still gives much of the mean linewidth. Small errors in the fitted constants can spoil that cancellation, so the linewidth may be too high, and the conductivity too low.", "Resonances, which the three-phonon rates already count, are subtracted from the four-phonon ones, and a rate that then falls below zero is set to zero.", "The conductivity would be 29% higher without four-phonon scattering, and unchanged in the relaxation-time approximation.", "Our own correction for the longest sound waves, which phono3py's mesh samples poorly, gives 9% of the conductivity.", "The grains' walls are taken to scatter every phonon. The conductivity in grains includes 0.43 W/(m K) of tunnelling, which was calculated again with the walls' scattering added to the modes' widths. The values by axis within one grain include tunnelling.", "Tunnelling isn't calculated again for the mean values without four-phonon scattering and with one isotope of each element, but is held at 0.43 W/(m K).", "By the fitted force constants, the lowest optical mode at Γ is 91 cm⁻¹, with 81% of its kinetic energy on O and 13% on Na (13% on Na3); and the lowest mode of the waves that double the cell, at M, is 27 cm⁻¹, moving the atoms mostly perpendicular to c, with 52% of its kinetic energy on O, 38% on Na (26% on Na3) and 10% on S. Under 40 cm⁻¹ the fit can be off by tens of cm⁻¹, and can hide a weak instability. A mode can be low because its atoms are heavy, so these shares needn't show which atom is held most loosely.", "At 300 K its phonons are strongly damped. Heat then also shifts their frequencies, which is left out, and can change the value by a third or more.", "A separate calculation of its harmonic spectrum, by frozen waves, found no imaginary mode at its own wavevectors.", "The remaining notes are on the crystal's structure and ground state.", "Learned potentials relaxed some other structures of this formula and put them higher, and DFT didn't calculate them, so one may still be lower."]}, "run_times": {"this_property": ["Drawing of randomly displaced supercells: 2 s on 4 vCPUs (Intel Xeon).", "r²SCAN single point, 86 runs: from 5 s (36 atoms, 12 k-points) to 39 s (60 atoms, 6 k-points) on 4 vCPUs, summing to 21 min.", "r²SCAN single point, 36 runs: from 4 s (60 atoms, 6 k-points) to 14 s (48 atoms, 12 k-points) on 16 vCPUs, summing to 5.1 min.", "r²SCAN DFPT permittivity and Born charges with their ground state (12 atoms, 72 k-points, further k-points of its own for the field's response): 7 s on 4 vCPUs (AMD EPYC 9R45).", "phono3py and our own script, phonon Boltzmann transport with three-phonon scattering and randomly sampled four-phonon processes, after a fit of force constants to given forces (12 atoms, 729 three-phonon q-points): 12 min on 16 vCPUs (AMD EPYC).", "Together these used 5.9 vCPU-hours."]}}